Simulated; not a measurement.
{"formula": "SiC", "space_group": "R3m", "property": "electric field gradients and quadrupole couplings", "method": {"name": "r²SCAN", "program": "our DFT code", "known_error": "In our tests on 74 crystals, 83 quadrupole couplings of various elements lay typically 10% from the measured ones, and within 25% four times in five, though small ones can be far off."}, "notes": ["The gradients are for atoms at rest. Vzz is the tensor's principal value of largest size. A site's number counts its element's sites in the structure's order.", "The remaining notes are on the crystal's structure and ground state.", "The gap in r²SCAN is typically 20 to 30% too narrow, by our tests."], "caution": "The crystal's structure or ground state is in some doubt; see the notes after the results.", "structure": {"cell": {"a": 3.078, "c": 128.457}, "sites": [["Si", "3a", 0, 0, 0], ["Si", "3a", 0, 0, 0.0392], ["Si", "3a", 0, 0, 0.0784], ["Si", "3a", 0, 0, 0.1177], ["Si", "3a", 0, 0, 0.1569], ["Si", "3a", 0, 0, 0.1961], ["Si", "3a", 0, 0, 0.2353], ["Si", "3a", 0, 0, 0.2745], ["Si", "3a", 0, 0, 0.3138], ["Si", "3a", 0, 0, 0.3922], ["Si", "3a", 0, 0, 0.4706], ["Si", "3a", 0, 0, 0.549], ["Si", "3a", 0, 0, 0.6275], ["Si", "3a", 0, 0, 0.6863], ["Si", "3a", 0, 0, 0.7647], ["Si", "3a", 0, 0, 0.8432], ["Si", "3a", 0, 0, 0.9216], ["C", "3a", 0, 0, 0.0147], ["C", "3a", 0, 0, 0.0539], ["C", "3a", 0, 0, 0.0931], ["C", "3a", 0, 0, 0.1324], ["C", "3a", 0, 0, 0.1716], ["C", "3a", 0, 0, 0.2108], ["C", "3a", 0, 0, 0.25], ["C", "3a", 0, 0, 0.2892], ["C", "3a", 0, 0, 0.3285], ["C", "3a", 0, 0, 0.4069], ["C", "3a", 0, 0, 0.4854], ["C", "3a", 0, 0, 0.5638], ["C", "3a", 0, 0, 0.6422], ["C", "3a", 0, 0, 0.701], ["C", "3a", 0, 0, 0.7795], ["C", "3a", 0, 0, 0.8579], ["C", "3a", 0, 0, 0.9363]], "relaxed_in": "r²SCAN", "starting_structure": "a measured one from the Crystallography Open Database"}, "values": {"sites": {"Si1": {"Vzz_1e21_V_per_m2": 0.25, "asymmetry": 0.0}, "Si2": {"Vzz_1e21_V_per_m2": 0.36, "asymmetry": 0.0}, "Si3": {"Vzz_1e21_V_per_m2": 0.36, "asymmetry": 0.0}, "Si4": {"Vzz_1e21_V_per_m2": 0.36, "asymmetry": 0.0}, "Si5": {"Vzz_1e21_V_per_m2": 0.36, "asymmetry": 0.0}, "Si6": {"Vzz_1e21_V_per_m2": 0.36, "asymmetry": 0.0}, "Si7": {"Vzz_1e21_V_per_m2": 0.36, "asymmetry": 0.0}, "Si8": {"Vzz_1e21_V_per_m2": 0.36, "asymmetry": 0.0}, "Si9": {"Vzz_1e21_V_per_m2": 0.33, "asymmetry": 0.0}, "Si10": {"Vzz_1e21_V_per_m2": 0.0}, "Si11": {"Vzz_1e21_V_per_m2": 0.0}, "Si12": {"Vzz_1e21_V_per_m2": -0.005, "asymmetry": 0.0}, "Si13": {"Vzz_1e21_V_per_m2": -0.007, "asymmetry": 0.0}, "Si14": {"Vzz_1e21_V_per_m2": 0.0}, "Si15": {"Vzz_1e21_V_per_m2": 0.0}, "Si16": {"Vzz_1e21_V_per_m2": -0.005, "asymmetry": 0.0}, "Si17": {"Vzz_1e21_V_per_m2": -0.006, "asymmetry": 0.0}, "C1": {"Vzz_1e21_V_per_m2": 0.041, "asymmetry": 0.0, "Vzz_axis": "along c (towards a neighbouring Si)"}, "C2": {"Vzz_1e21_V_per_m2": 0.046, "asymmetry": 0.0, "Vzz_axis": "along c (towards a neighbouring Si)"}, "C3": {"Vzz_1e21_V_per_m2": 0.045, "asymmetry": 0.0, "Vzz_axis": "along c (towards a neighbouring Si)"}, "C4": {"Vzz_1e21_V_per_m2": 0.044, "asymmetry": 0.0, "Vzz_axis": "along c (towards a neighbouring Si)"}, "C5": {"Vzz_1e21_V_per_m2": 0.044, "asymmetry": 0.0, "Vzz_axis": "along c (towards a neighbouring Si)"}, "C6": {"Vzz_1e21_V_per_m2": 0.044, "asymmetry": 0.0, "Vzz_axis": "along c (towards a neighbouring Si)"}, "C7": {"Vzz_1e21_V_per_m2": 0.044, "asymmetry": 0.0, "Vzz_axis": "along c (towards a neighbouring Si)"}, "C8": {"Vzz_1e21_V_per_m2": 0.046, "asymmetry": 0.0, "Vzz_axis": "along c (towards a neighbouring Si)"}, "C9": {"Vzz_1e21_V_per_m2": 0.012, "asymmetry": 0.0, "Vzz_axis": "along c (towards a neighbouring Si)"}, "C10": {"Vzz_1e21_V_per_m2": 0.2, "asymmetry": 0.0, "Vzz_axis": "along c (towards a neighbouring Si)"}, "C11": {"Vzz_1e21_V_per_m2": 0.2, "asymmetry": 0.0, "Vzz_axis": "along c (towards a neighbouring Si)"}, "C12": {"Vzz_1e21_V_per_m2": 0.2, "asymmetry": 0.0, "Vzz_axis": "along c (towards a neighbouring Si)"}, "C13": {"Vzz_1e21_V_per_m2": 0.199, "asymmetry": 0.0, "Vzz_axis": "along c (towards a neighbouring Si)"}, "C14": {"Vzz_1e21_V_per_m2": 0.2, "asymmetry": 0.0, "Vzz_axis": "along c (towards a neighbouring Si)"}, "C15": {"Vzz_1e21_V_per_m2": 0.2, "asymmetry": 0.0, "Vzz_axis": "along c (towards a neighbouring Si)"}, "C16": {"Vzz_1e21_V_per_m2": 0.2, "asymmetry": 0.0, "Vzz_axis": "along c (towards a neighbouring Si)"}, "C17": {"Vzz_1e21_V_per_m2": 0.2, "asymmetry": 0.0, "Vzz_axis": "along c (towards a neighbouring Si)"}}}, "ground_state": {"method": "r²SCAN", "program": "our DFT code", "energy_above_hull_meV_per_atom": 0, "magnetic_order": "none"}, "notes_on_the_results": {"notes": ["By Löwdin's projections, C10's p orbital along the axis of Vzz holds 1.27 electrons, and the two across it 1.29 each on average; C11's p orbital along the axis of Vzz holds 1.27 electrons, and the two across it 1.29 each on average; C15's p orbital along the axis of Vzz holds 1.27 electrons, and the two across it 1.29 each on average. These counts move charge from anions to cations, so they compare only between sites with like neighbours, and to about 0.03 electron. In our tests an imbalance of under 0.2 electron followed the gradient poorly.", "At Si10, Si11, Si14 and Si15, Vzz is under 0.005 in size, and is counted as zero.", "The remaining notes are on the crystal's structure and ground state.", "Another structure of this formula is level with the crystal within the error of its estimate. The estimate rests on a stored DFT result in VASP's r²SCAN, shifted by a fit to the scale of our DFT code's r²SCAN. Only the shift depends on a structure that a learned potential relaxed."]}, "run_times": {"this_property": ["Our DFT code, r²SCAN single point with electric field gradients (34 atoms, 169 k-points): 11 s on 16 vCPUs (AMD EPYC).", "Our DFT code, r²SCAN single point (34 atoms, 169 k-points): 20 s on 16 vCPUs (Intel Xeon).", "Together these used 8.3 vCPU-minutes."]}}